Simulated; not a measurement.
{"material": "RuGa on c-BN(001)", "family": "contacts to nitride semiconductors", "design": {"semiconductor": "c-BN", "face": "(001)", "contact": "RuGa"}, "name": "RuGa on c-BN(001)", "semiconductor": "c-BN", "semiconductor_face": "(001)", "contact": "RuGa", "contact_structure": "relaxed from COD 1523920", "contact_space_group": "Pm-3m", "spin": "none, so any magnetic order is left out", "terminating_element": null, "segregated_element": null, "method": "Periodic cells of alternating semiconductor and contact, each with two interfaces and its own orientation of the contact, which takes the strain. The learned potential PET-MAD chose each cell's endings and arrangement. Our DFT code then relaxed all but the semiconductor's middle in r²SCAN (PAW, 480 eV). A barrier joins r²SCAN's Fermi level to the bulk's HSE06 band edges through the electrostatic potential in that middle, with spin–orbit coupling in the valence edge. It and the interface energy are means of the cell's two interfaces. The interface energy is against the bulk semiconductor and the strained contact, whose strain energy is the learned potential's, at the chemical potentials given, which are in the middle of any range that is left free, and against the pure element for any added atoms. That with no reservoir has each cell at the potentials that favour it least, of those that the two crystals allow. A relaxation has settled once its forces are under 0.12 eV/Å and the next step promises under 0.03 eV, or once they are under 0.35 eV/Å and two steps have gained under 0.03 eV.", "check_against_measurements": {"summary": "This method failed its comparison with measurements on such contacts. Against published electron barriers of 13 contacts on GaN and AlN, it was 1.16 eV off (root mean square), though studies of n-type and p-type layers differ by more than that among themselves. Within one study, the difference between two contacts was 1.00 eV off, which is worse than the 0.42 eV of predicting none. AlGaN₂, BN, most compounds and interface energies are unchecked. That comparison came before the search was made to favour stoichiometric faces, and a rerun of most of its cases was still worse than predicting none. The calculated gaps of GaN and AlN are 3.15 and 5.61 eV, against a measured 3.43 (Liu et al., MRS Proceedings) and 6.02 (Physical Review B 82, 075208, 2010). So these values are this method's, and aren't known to be a real contact's.", "properties": {}}, "notes": ["with one cell, the barrier is that of the arrangement found, and another search could give a different one", "every interface is clean and at 0 K; the search lets the outer 3 to 4 Å of each crystal mix, which for a reactive metal can take up most or all of the contact, as that may be only 11 Å thick", "the search is short and can miss the lowest arrangement, and the barriers have no image lowering or band bending", "the k-mesh is shifted to leave out the zone's centre, so states at a band's very edge aren't sampled; a negative barrier means that the Fermi level lies in the band, and its size is rough", "VASP supplied the band edges' small steps from the k-mesh to the true extrema, and the spin–orbit shift", "in choosing the cells, any more or less N than a stoichiometric face has was priced at whichever end of the semiconductor's range of chemical potentials favours it least"], "electron_barrier_eV": 3.54, "hole_barrier_eV": 2.24, "hse06_band_gap_eV": 5.78, "interface_energy_J_per_m2": 4.46, "interface_energy_with_no_reservoir_J_per_m2": 4.46, "values_are": "means over the cells", "cells_without_a_result": 0, "barrier_standard_error_eV": 0.27, "barrier_standard_error_is": "from the 0.27 eV by which such a contact's cells usually scatter", "chemical_potentials_against_the_elements_eV": {"B": -1.32, "N": -1.32, "Ru": -0.32, "Ga": -0.32}, "cells": [{"contact_face": "(110)", "contact_strains_percent": [4.4, -1.6], "area_angstrom2": 39.2, "formula": "B53Ga21N53Ru21", "electron_barrier_eV": 3.54, "hole_barrier_eV": 2.24, "interface_energy_J_per_m2": 4.46, "rough_electron_barriers_at_the_semiconductors_upper_and_lower_faces_from_the_field_in_its_middle_eV": [3.73, 3.34], "k_mesh": [6, 4, 1], "largest_force_eV_per_angstrom": 0.337, "relaxation_settled": true, "thickest_mixed_layer_angstrom": 0.0, "contact_atoms": 42, "contact_atoms_over_3.6_angstrom_from_the_semiconductors": 28, "structure_from_the_learned_potential": {"lattice_angstrom": [[5.11, 0.0, 0.0], [0.0, 7.665, 0.0], [1.249, -1.886, 31.539]], "species": ["Ga", "Ga", "Ru", "Ga", "Ru", "Ru", "Ga", "Ga", "Ru", "Ga", "Ru", "Ru", "N", "N", "B", "B", "B", "B", "B", "N", "N", "N", "N", "N", "N", "B", "B", "B", "B", "B", "B", "N", "N", "N", "N", "N", "N", "B", "B", "B", "B", "B", "B", "N", "N", "N", "N", "N", "N", "B", "B", "B", "B", "B", "B", "N", "N", "N", "N", "N", "N", "B", "B", "B", "B", "B", "B", "N", "N", "N", "N", "N", "N", "B", "B", "B", "B", "B", "B", "N", "N", "N", "N", "N", "N", "B", "B", "B", "B", "B", "B", "N", "N", "N", "N", "N", "N", "B", "B", "B", "B", "B", "B", "N", "N", "N", "N", "N", "N", "B", "B", "B", "B", "B", "B", "N", "N", "N", "Ru", "Ru", "Ru", "Ga", "Ga", "Ga", "Ru", "Ru", "Ga", "Ru", "Ga", "Ga", "Ru", "Ga", "Ru", "Ga", "Ru", "Ga", "Ru", "Ga", "Ru", "Ga", "Ru", "Ga", "Ru", "Ga", "Ru", "Ga", "Ru", "Ga"], "cartesian_positions_angstrom": [[1.441, 1.806, -11.681], [4.855, 4.407, -11.619], [3.963, 1.84, -11.656], [3.133, 6.929, -11.556], [2.298, 4.429, -11.566], [0.572, 6.888, -11.503], [4.853, 0.636, -9.651], [3.36, 3.248, -9.639], [0.685, 2.965, -9.585], [1.335, 5.59, -9.403], [2.244, 0.455, -9.272], [3.907, 5.6, -8.963], [2.189, 2.31, -8.435], [3.869, 7.497, -8.045], [2.797, 5.132, -7.197], [2.645, 7.657, -7.168], [4.893, 5.117, -7.133], [2.454, 2.51, -7.091], [4.916, 0.032, -7.024], [2.548, 3.841, -6.404], [2.526, 6.37, -6.318], [5.099, 3.946, -6.318], [0.024, 6.392, -6.32], [2.572, 1.265, -6.282], [0.009, 1.208, -6.276], [1.222, 3.859, -5.456], [3.874, 3.817, -5.44], [3.876, 1.288, -5.399], [1.234, 1.266, -5.405], [1.27, 6.376, -5.388], [3.824, 6.386, -5.354], [1.266, 2.57, -4.539], [3.837, 2.556, -4.521], [3.82, 5.105, -4.508], [1.276, 5.111, -4.506], [1.282, 7.65, -4.496], [3.828, 7.662, -4.49], [2.551, -0.002, -3.596], [2.548, 2.558, -3.626], [2.548, 5.112, -3.602], [5.114, -0.004, -3.593], [5.111, 2.558, -3.616], [5.106, 5.11, -3.598], [2.555, 1.278, -2.71], [2.555, 3.832, -2.71], [2.555, 6.387, -2.71], [5.11, 1.278, -2.71], [5.11, 3.832, -2.71], [5.11, 6.387, -2.71], [3.832, 6.387, -1.807], [3.832, 1.278, -1.807], [3.832, 3.832, -1.807], [1.278, 6.387, -1.807], [1.278, 1.278, -1.807], [1.278, 3.832, -1.807], [3.832, 7.665, -0.903], [3.832, 2.555, -0.903], [3.832, 5.11, -0.903], [1.278, 7.665, -0.903], [1.278, 2.555, -0.903], [1.278, 5.11, -0.903], [0.0, 5.11, 0.0], [0.0, 0.0, 0.0], [0.0, 2.555, 0.0], [2.555, 5.11, 0.0], [2.555, 0.0, 0.0], [2.555, 2.555, 0.0], [0.0, 6.387, 0.903], [0.0, 1.278, 0.903], [0.0, 3.832, 0.903], [2.555, 6.387, 0.903], [2.555, 1.278, 0.903], [2.555, 3.832, 0.903], [1.278, 3.832, 1.807], [1.278, 6.387, 1.807], [1.278, 1.278, 1.807], [3.832, 3.832, 1.807], [3.832, 6.387, 1.807], [3.832, 1.278, 1.807], [1.278, 5.11, 2.71], [1.278, 7.665, 2.71], [1.278, 2.555, 2.71], [3.832, 5.11, 2.71], [3.832, 7.665, 2.71], [3.832, 2.555, 2.71], [2.551, 2.556, 3.6], [2.555, 5.114, 3.599], [2.551, 0.002, 3.601], [0.005, 2.561, 3.618], [0.002, 5.111, 3.618], [0.006, 0.002, 3.618], [2.557, 6.389, 4.498], [2.542, 1.279, 4.497], [2.55, 3.836, 4.495], [0.004, 3.836, 4.524], [0.006, 6.39, 4.521], [0.006, 1.279, 4.522], [3.823, 6.398, 5.399], [3.816, 3.828, 5.394], [3.811, 1.279, 5.391], [1.299, 6.38, 5.414], [1.294, 3.841, 5.419], [1.293, 1.279, 5.42], [3.808, 5.111, 6.26], [3.799, 2.529, 6.299], [3.81, 0.032, 6.3], [1.312, 7.642, 6.32], [1.299, 2.578, 6.32], [1.305, 5.112, 6.356], [0.004, 0.001, 7.174], [5.073, 5.108, 7.184], [5.095, 2.547, 7.183], [2.603, 5.132, 7.233], [2.553, 2.564, 7.252], [2.571, 7.636, 7.259], [4.957, 6.385, 7.974], [0.127, 1.272, 7.982], [4.907, 3.828, 7.989], [3.081, 3.785, 9.0], [3.151, 6.4, 9.021], [1.874, 1.348, 9.164], [0.825, 6.519, 9.575], [4.246, 1.13, 9.578], [0.68, 3.654, 9.629], [1.809, 5.049, 11.326], [3.575, 2.597, 11.442], [2.619, 7.617, 11.525], [0.052, 7.626, 11.588], [4.333, 5.085, 11.517], [1.037, 2.372, 11.704], [0.131, 3.798, 13.625], [2.68, 3.794, 13.616], [1.857, 1.188, 13.7], [4.379, 1.263, 13.664], [3.498, 6.318, 13.631], [0.962, 6.299, 13.626], [3.531, 2.514, 15.74], [0.969, 2.514, 15.74], [0.124, 7.6, 15.738], [2.688, 7.58, 15.767], [1.82, 5.045, 15.734], [4.378, 5.053, 15.732], [1.836, 1.239, 17.818], [4.381, 1.242, 17.819], [3.525, 6.302, 17.838], [0.977, 6.304, 17.842], [0.123, 3.788, 17.852], [2.675, 3.786, 17.845]]}, "structure_relaxed_in_r2scan": {"lattice_angstrom": [[5.11, 0.0, 0.0], [0.0, 7.665, 0.0], [1.171, -1.94, 31.484]], "species": ["Ga", "Ga", "Ru", "Ga", "Ru", "Ru", "Ga", "Ga", "Ru", "Ga", "Ru", "Ru", "N", "N", "B", "B", "B", "B", "B", "N", "N", "N", "N", "N", "N", "B", "B", "B", "B", "B", "B", "N", "N", "N", "N", "N", "N", "B", "B", "B", "B", "B", "B", "N", "N", "N", "N", "N", "N", "B", "B", "B", "B", "B", "B", "N", "N", "N", "N", "N", "N", "B", "B", "B", "B", "B", "B", "N", "N", "N", "N", "N", "N", "B", "B", "B", "B", "B", "B", "N", "N", "N", "N", "N", "N", "B", "B", "B", "B", "B", "B", "N", "N", "N", "N", "N", "N", "B", "B", "B", "B", "B", "B", "N", "N", "N", "N", "N", "N", "B", "B", "B", "B", "B", "B", "N", "N", "N", "Ru", "Ru", "Ru", "Ga", "Ga", "Ga", "Ru", "Ru", "Ga", "Ru", "Ga", "Ga", "Ru", "Ga", "Ru", "Ga", "Ru", "Ga", "Ru", "Ga", "Ru", "Ga", "Ru", "Ga", "Ru", "Ga", "Ru", "Ga", "Ru", "Ga"], "cartesian_positions_angstrom": [[1.474, 1.88, -11.608], [4.878, 4.443, -11.59], [3.999, 1.862, -11.622], [3.167, 6.974, -11.517], [2.322, 4.478, -11.499], [0.602, 6.949, -11.433], [4.829, 0.684, -9.612], [3.355, 3.257, -9.624], [0.659, 3.043, -9.498], [1.308, 5.59, -9.372], [2.198, 0.446, -9.272], [3.86, 5.621, -8.974], [2.198, 2.333, -8.439], [3.86, 7.525, -8.066], [2.785, 5.122, -7.217], [2.626, 7.656, -7.178], [4.911, 5.118, -7.15], [2.447, 2.51, -7.083], [4.948, 0.04, -7.05], [2.536, 3.843, -6.395], [2.537, 6.364, -6.336], [5.097, 3.942, -6.335], [0.049, 6.4, -6.341], [2.563, 1.258, -6.294], [0.007, 1.205, -6.279], [1.218, 3.866, -5.448], [3.869, 3.813, -5.457], [3.871, 1.298, -5.413], [1.231, 1.264, -5.407], [1.285, 6.374, -5.395], [3.831, 6.386, -5.378], [1.256, 2.568, -4.536], [3.834, 2.564, -4.517], [3.821, 5.108, -4.523], [1.283, 5.117, -4.502], [1.288, 7.649, -4.497], [3.83, 7.659, -4.509], [2.557, -0.004, -3.602], [2.539, 2.563, -3.624], [2.556, 5.108, -3.603], [5.114, -0.006, -3.602], [5.11, 2.56, -3.613], [5.105, 5.11, -3.607], [2.555, 1.278, -2.71], [2.555, 3.832, -2.71], [2.555, 6.387, -2.71], [5.11, 1.278, -2.71], [5.11, 3.832, -2.71], [5.11, 6.387, -2.71], [3.832, 6.387, -1.807], [3.832, 1.278, -1.807], [3.832, 3.832, -1.807], [1.278, 6.387, -1.807], [1.278, 1.278, -1.807], [1.278, 3.832, -1.807], [3.832, 7.665, -0.903], [3.832, 2.555, -0.903], [3.832, 5.11, -0.903], [1.278, 7.665, -0.903], [1.278, 2.555, -0.903], [1.278, 5.11, -0.903], [0.0, 5.11, 0.0], [0.0, 0.0, 0.0], [0.0, 2.555, 0.0], [2.555, 5.11, 0.0], [2.555, 0.0, 0.0], [2.555, 2.555, 0.0], [0.0, 6.387, 0.903], [0.0, 1.278, 0.903], [0.0, 3.832, 0.903], [2.555, 6.387, 0.903], [2.555, 1.278, 0.903], [2.555, 3.832, 0.903], [1.278, 3.832, 1.807], [1.278, 6.387, 1.807], [1.278, 1.278, 1.807], [3.832, 3.832, 1.807], [3.832, 6.387, 1.807], [3.832, 1.278, 1.807], [1.278, 5.11, 2.71], [1.278, 7.665, 2.71], [1.278, 2.555, 2.71], [3.832, 5.11, 2.71], [3.832, 7.665, 2.71], [3.832, 2.555, 2.71], [2.552, 2.559, 3.601], [2.556, 5.108, 3.604], [2.55, 0.003, 3.603], [0.005, 2.56, 3.617], [0.0, 5.114, 3.614], [0.006, 0.01, 3.616], [2.56, 6.39, 4.496], [2.555, 1.282, 4.502], [2.56, 3.831, 4.502], [0.006, 3.838, 4.526], [-0.003, 6.394, 4.523], [0.006, 1.284, 4.528], [3.815, 6.398, 5.406], [3.82, 3.824, 5.409], [3.816, 1.282, 5.416], [1.302, 6.4, 5.411], [1.304, 3.846, 5.422], [1.298, 1.293, 5.421], [3.816, 5.11, 6.272], [3.814, 2.533, 6.325], [3.808, 0.024, 6.324], [1.319, 7.654, 6.32], [1.312, 2.593, 6.328], [1.317, 5.125, 6.352], [0.011, 0.001, 7.194], [5.081, 5.124, 7.197], [5.112, 2.548, 7.193], [2.611, 5.155, 7.206], [2.562, 2.554, 7.267], [2.56, 7.678, 7.28], [4.98, 6.39, 8.011], [0.146, 1.274, 7.998], [4.968, 3.836, 8.0], [3.229, 3.829, 9.13], [3.199, 6.255, 9.076], [1.928, 1.351, 9.12], [0.867, 6.56, 9.581], [4.297, 1.166, 9.585], [0.82, 3.717, 9.58], [1.749, 5.04, 11.412], [3.455, 2.548, 11.448], [2.569, 7.613, 11.476], [-0.003, 7.614, 11.595], [4.281, 5.067, 11.469], [0.931, 2.362, 11.691], [0.038, 3.781, 13.598], [2.599, 3.775, 13.612], [1.805, 1.161, 13.684], [4.325, 1.238, 13.687], [3.46, 6.317, 13.608], [0.915, 6.292, 13.638], [3.463, 2.538, 15.73], [0.906, 2.501, 15.734], [0.088, 7.597, 15.744], [2.65, 7.562, 15.757], [1.764, 5.013, 15.719], [4.323, 5.061, 15.73], [1.8, 1.218, 17.815], [4.334, 1.253, 17.807], [3.477, 6.291, 17.851], [0.94, 6.283, 17.819], [0.068, 3.793, 17.867], [2.618, 3.779, 17.848]]}}], "run_times": ["structure search with the learned potential PET-MAD, 3 runs (123 to 148 atoms): 760 to 1,083 s each on 16 vCPUs (AMD EPYC).", "r²SCAN relaxation in our DFT code (148 atoms): 404 s on 16 vCPUs (Intel Xeon).", "r²SCAN single point in our DFT code (148 atoms): 793 s on 16 vCPUs (Intel Xeon)."]}